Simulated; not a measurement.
{"formula": "YIr2", "space_group": "Fd-3m", "property": "Bader charges", "method": {"name": "r²SCAN, with Bader's analysis of the density", "program": "our DFT code", "known_error": "In our tests on over 100 crystals, our DFT code's and VASP's mean charges of an element differed by 0.01 e in the median, and by about 0.3 e at most, in perchlorates, where our DFT code's match a calculation with all the electrons."}, "notes": ["A Bader charge is not an oxidation state: in a salt it's usually smaller, and in an alloy it also counts how the atoms share the space.", "Our own script averages the atoms' charges, and gives any maximum of the density on a bond between two like atoms of a non-metal or metalloid to those atoms.", "Electrons between the atoms, as in an electride, count as an atom's unless the density has a maximum there.", "The values leave out spin–orbit coupling."], "caution": "The crystal's structure or ground state is in some doubt; see the notes after the results.", "structure": {"origin_choice": 2, "cell": {"a": 7.539}, "sites": [["Y", "8a", 0.125, 0.125, 0.125], ["Ir", "16d", 0.5, 0.5, 0.5]], "relaxed_in": "r²SCAN", "starting_structure": "a measured one from the Crystallography Open Database"}, "values": {"mean_charges_e": {"Y": 1.73, "Ir": -0.87}, "mean_basin_volumes_Å3": {"Y": 13.9, "Ir": 19.8}}, "ground_state": {"method": "r²SCAN", "program": "our DFT code", "energy_above_hull_meV_per_atom": 0, "magnetic_order": "none"}, "notes_on_the_results": {"notes": ["The remaining notes are on the crystal's structure and ground state.", "Spin–orbit coupling takes the ground state's density of states at the Fermi level from 0.52 to 0.73 per eV per atom. So large a change may come from a sharp peak, and is then unreliable."]}, "run_times": {"this_property": ["Our DFT code, r²SCAN single point with Bader charges (6 atoms, 1,024 k-points): 5 s on 4 vCPUs (AMD EPYC)."]}}